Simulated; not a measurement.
{"formula": "K2SnCl2F4", "space_group": "I4/mmm", "property": "band gap under pressure", "method": {"name": "r²SCAN, from cells of slightly less and more volume with the shape and atoms relaxed, at 0 K", "program": "dft", "known_error": "In our tests of r²SCAN on nine mostly stiff crystals without moments, the gap's dE/d ln V was on average 1.0 eV from the measured one and its dE/dP 7 meV per GPa, though a soft crystal's error per GPa can be many times that."}, "notes": ["The slopes leave out spin–orbit coupling, which can change them.", "The remaining notes are on the crystal's structure and ground state.", "The gap of a halide in r²SCAN is typically 25 to 35% too narrow, by our tests."], "caution": "Some of these results are doubtful; see the notes after them.", "values": {"gap_slope_with_pressure_meV_per_GPa": 51.7, "gap_slope_with_log_volume_eV": -0.97, "least_direct_gap_slope_with_log_volume_eV": -1.22, "hydrostatic_bulk_modulus_GPa": 18.7}, "structure": {"cell": {"a": 6.935, "c": 8.701}, "sites": [["K", "4d", 0, 0.5, 0.25], ["Sn", "2a", 0, 0, 0], ["Cl", "4e", 0, 0, 0.2789], ["F", "8i", 0.2852, 0, 0]], "relaxed_in": "r²SCAN", "starting_structure": "a calculated one, made by putting other elements into a structure from the Materials Project or the Crystallography Open Database and relaxing it with the learned potential PET-OMat"}, "ground_state": {"method": "r²SCAN", "program": "dft", "energy_above_hull_meV_per_atom": 0, "band_gap_eV": 5.2, "band_gap_with_spin_orbit_eV": 5.17, "magnetic_order": "none"}, "notes_on_the_results": {"notes": ["With 2% less and more volume (steps of 0.02 in ln V), and the shape and atoms relaxed, the pressure changes by +0.40 and −0.35 GPa, which is a bulk modulus of 18.7 GPa. Each 1% of volume changes a by 0.41% and c by 0.19%.", "The r²SCAN gap changes by +20 meV when squeezed and by −19 meV when stretched, so dE/d ln V is −0.97 eV and dE/dP is 51.7 meV per GPa.", "The least direct gap changes by +25 meV when squeezed and by −24 meV when stretched, so its dE/d ln V is −1.22 eV and its dE/dP is 65.0 meV per GPa.", "A slope of under 1 eV in the volume is within the method's error, so even its sign is unsure."]}, "run_times": {"this_property": ["r²SCAN relaxation in a fixed cell, 5 runs (9 atoms, 192 k-points): from 16 s (1 step) to 31 s (4 steps) on 4 vCPUs (Intel Xeon), summing to 1.9 min.", "r²SCAN single point with band energies, 3 runs (9 atoms, 75 k-points, bands at 37 k-points): 12 to 14 s each on 4 vCPUs (Intel Xeon), summing to 39 s.", "Together these used 10 vCPU-minutes."]}}